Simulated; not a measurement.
{"formula": "VPd4Au", "space_group": "Pmmm", "property": "magnetic ground state among collinear orders", "method": {"name": "r²SCAN", "program": "dft", "known_error": "On metals of V to Ni other than oxides and halides in our tests, it told rightly whether a magnet has a net moment or is an antiferromagnet in 82 of 96, made strong magnets' net moments 14% too large on average, and gave moments to 13 of 22 that have no magnetic order. Its competing phases and elements may have used any of our builds. Put on one zero, their energies agreed within 0.13 meV per atom in nine of ten, but about one magnetic run in fifty ended in another state."}, "notes": ["The moments are spins alone, and a site's is that within a sphere whose radius is about 0.4 of its atom's shortest bond.", "A label such as Pd1 counts that element's sites, in the structure's order.", "The values with spin–orbit coupling rest on a further run, with no atom moved and the spins started along c. All the others leave it out.", "Plain r²SCAN's moments in the antiferromagnetic metals that we tested were about right where the measured ones are large, but 1 to 2 μB too high where those are about 2 μB or less. Plain r²SCAN also gives moments, small or large, to many metals that have no magnetic order."], "caution": "Some of these results are doubtful; see the notes after them.", "values": {"magnetic_order": "antiferromagnetic", "kind_of_order_is_decided_in_this_method": true, "net_moment_μB_per_formula_unit": 0.0, "site_moments_μB": {"V": [1.53, -1.53], "Pd1": [0.06, -0.06]}, "with_spin_orbit": {"sizes_of_spin_moments_μB": {"V": 1.53}}, "without_it_on_the_same_k_points": {"sizes_of_spin_moments_μB": {"V": 1.53}}, "list_of_orders": [{"order": "the ground state's order (spins opposed in all of the V–V pairs at 2.82 Å, all at 3.86 Å and none at 8.32 Å)", "energy_meV_per_magnetic_atom": -95}, {"order": "spins opposed in all of the V–V pairs at 2.82 Å, all at 3.86 Å and all at 8.32 Å", "energy_meV_per_magnetic_atom": -93}, {"order": "spins opposed in all of the V–V pairs at 2.82 Å, none at 3.86 Å and all at 8.32 Å", "energy_meV_per_magnetic_atom": -83}, {"order": "spins opposed in all of the V–V pairs at 2.82 Å, none at 3.86 Å and none at 8.32 Å", "energy_meV_per_magnetic_atom": -50}, {"order": "parallel spins", "energy_meV_per_magnetic_atom": 0}]}, "structure": {"cell": {"a": 2.788, "b": 3.911, "c": 8.299}, "sites": [["V", "1a", 0, 0, 0], ["Pd", "2q", 0, 0, 0.3215], ["Pd", "2t", 0.5, 0.5, 0.1584], ["Au", "1h", 0.5, 0.5, 0.5]], "relaxed_in": "r²SCAN", "starting_structure": "a calculated one from the Alexandria database"}, "ground_state": {"method": "r²SCAN", "program": "dft", "energy_above_hull_meV_per_atom": 15}, "notes_on_the_results": {"notes": ["By their coarse meshes of k-points, the list's energies can be several meV off.", "Spins are opposed in all of the V–V pairs at 2.79 Å and in all at 3.91 Å. The spins form alternating (110) layers, 2.3 Å apart.", "This is the lowest state found from 11 collinear starts. The list's distances and energies, per V, are from rougher runs with fewer k-points, on the structure relaxed from parallel spins. With the two compared states relaxed and with the full k-points, this state lies 103 meV per V below parallel spins. The list leaves out further states, from −34 up."]}}